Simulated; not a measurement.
{"formula": "Ca12PdZn6", "space_group": "Im-3", "property": "optical response and colour of a metal", "method": {"name": "r²SCAN", "program": "dft", "known_error": "In our tests on 21 metals, its reflectance near 633 nm missed the measured one by 4 percentage points in the median, but by 19 to 28 in copper, TiN and AuAl₂, and in an earlier test by 38 in VN."}, "notes": ["The spectrum is that of independent particles, without local fields or spin–orbit coupling. The free electrons' damping isn't calculated, but taken as 0.1 eV. The transitions between bands are smeared by 0.1 eV, and their lifetimes, which would smooth peaks and dips, are left out.", "A reflectance is a flat surface's at normal incidence, and the colour is that of its mirror reflection in daylight. They and ε are means over polarisations. The film is free-standing and has that mean ε, and the sunlight is AM1.5G. The sphere is far smaller than the wavelength, and a value for a range is a mean over photon energy.", "The lowest plasmon is taken as the first energy at which ε₁ rises through zero with an ε₂ under 2, or under 5 if that zero is sharp. The strongest peak of energy loss can lie far higher. Over 8 eV ε₁ often grazes zero, so the plasmon can be many eV wide, and another zero could have counted. Its energy hasn't been tested against measurement."], "values": {"unscreened_plasma_energy_of_free_electrons_eV": 2.41, "lowest_plasmon_eV": 9.8, "interband_onset_eV": null, "reflectance_percent": {"450 nm": 65, "550 nm": 68, "633 nm": 72, "650 nm": 73}, "permittivity_at_633_nm": {"ε1": -10, "ε2": 7.8}, "interband_ε2": {"0.5 eV": 104, "0.75 eV": 52, "1 eV": 28, "1.25 eV": 19, "1.5 eV": 17, "2 eV": 7.4, "3 eV": 2.9, "5 eV": 2.6}, "plasmonic_quality_−ε1/ε2_at_633_nm": 1.3, "colour_CIELAB": {"L*": 86, "a*": 2, "b*": 4, "C*": 4}, "sunlight_absorbed_by_an_opaque_piece_percent": 28, "daylight_through_a_10_nm_film_percent": 48, "absorption_of_a_small_sphere_in_water_um2_per_um3": {"400 to 700 nm": 48, "700 to 1350 nm": 4.9}, "mean_interband_ε2_from_800_to_2500_nm": 38}, "structure": {"cell": {"a": 10.391}, "sites": [["Ca", "24g", 0, 0.1841, 0.2893], ["Pd", "2a", 0, 0, 0], ["Zn", "12e", 0.1208, 0, 0.5]], "relaxed_in": "r²SCAN", "starting_structure": "a calculated one from the Alexandria database"}, "ground_state": {"method": "r²SCAN", "program": "dft", "energy_above_hull_meV_per_atom": 83, "magnetic_order": "none"}, "notes_on_the_results": {"notes": ["With the transitions between bands, the lowest plasmon lies at 9.80 eV, where the mean ε₁ rises through zero and ε₂, with the free electrons' part, is 0.45.", "Up to 8 eV, the mean ε₂ of the transitions between bands has local peaks of 3.5 at 4.0 eV and 3.5 at 5.7 eV. It is already over 1 at 0.3 eV, the lowest energy that is looked at, so no onset is given. A clear window, in which it stays under 1 just above the plasmon, is looked for only where the plasmon lies under 5 eV.", "Between 0.5 and 5 eV, a small sphere of it in water absorbs with its most prominent peak at 3.12 eV, where its cross-section for each volume is 121 μm² per μm³ and ε is −3.0 + 2.7i. The sphere's plasmon needs ε₁ near −3.5 and a small ε₂."]}, "run_times": {"this_property": ["r²SCAN single point with independent-particle optics (19 atoms, 5×5×5 k-mesh, 322 bands, k·p interpolation between the k-points): 3.7 min on 4 vCPUs (Intel Xeon)."]}}